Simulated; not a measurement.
{"formula": "NiCu4Sn", "space_group": "Pmmn", "property": "plasma frequency and Fermi velocity", "method": {"name": "r²SCAN", "program": "The DFT code and BoltzTraP2 26.3.1", "known_error": "In our tests on 28 metals, its plasma frequencies missed the measured ones by 13% in the median and were mostly too high, most of all in the magnets Fe and FeSn, at 1.7 and 2.6 times the measured."}, "notes": ["BoltzTraP2 interpolated the bands from 4050 irreducible k-points. The sums over the Fermi surface are at 300 K, without spin–orbit coupling. The plasma frequency is Drude's, unscreened. All electrons are taken to have one mean free path λ, which isn't calculated. Correlations that make electrons heavier are left out."], "structure": {"origin_choice": 2, "cell": {"a": 3.795, "b": 7.841, "c": 5.186}, "sites": [["Ni", "2a", 0.25, 0.25, 0.1193], ["Cu", "4e", 0.25, 0.5777, 0.1155], ["Cu", "4e", 0.25, 0.5849, 0.6436], ["Sn", "2a", 0.25, 0.25, 0.6205]], "relaxed_in": "r²SCAN", "starting_structure": "a calculated one from the Alexandria database"}, "values": {"plasma_frequency_eV": 6.11, "rms_fermi_velocity_1e5_m_per_s": 6.63, "resistivity_times_mean_free_path_1e-16_ohm_m2": 9.25, "lowest_plasma_frequency_eV": 5.8, "highest_plasma_frequency_eV": 6.54, "resistivity_times_mean_free_path_along_best_axis_1e-16_ohm_m2": 8.82, "resistivity_times_mean_free_path_along_worst_axis_1e-16_ohm_m2": 10.2}, "ground_state": {"method": "r²SCAN", "program": "dft", "energy_above_hull_meV_per_atom": 107, "magnetic_order": "none"}, "notes_on_the_results": {"notes": ["The plasma frequency is 6.54 eV along c, 5.98 along a and 5.80 along b, with a root mean square of 6.11. On their own k-mesh, these sums have 0.42 states per eV and atom at the Fermi level.", "The resistivity times λ is 8.82 × 10⁻¹⁶ Ω m² along c, 8.83 along a and 10.2 along b, with a harmonic mean of 9.25."]}, "run_times": {"this_property": ["r²SCAN single point with band energies, 15 runs (12 atoms, 288 k-points): from 17 s (bands at 230 k-points) to 48 s (bands at 675 k-points) on 16 vCPUs (Intel Xeon), summing to 7.6 min.", "BoltzTraP2, band interpolation and Boltzmann transport, 4 runs (12 atoms, 7 bands): from 8 s (96 irreducible k-points) to 25 s (1,521 irreducible k-points) on 4 vCPUs (AMD EPYC), summing to 57 s.", "BoltzTraP2, band interpolation and Boltzmann transport (12 atoms, 7 bands, 4,050 irreducible k-points): 65 s on 32 vCPUs (AMD EPYC).", "Together these used 2.7 vCPU-hours."]}}